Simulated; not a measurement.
{"material": "LaZn₄ on Ge(111)", "family": "metallic compounds on silicon and germanium", "design": {"semiconductor": "Ge", "face": "(111)", "contact": "LaZn4"}, "name": "LaZn₄ on Ge(111)", "semiconductor": "Ge", "semiconductor_face": "(111)", "contact": "LaZn4", "contact_structure": "relaxed from COD 2018489", "contact_space_group": "Cmcm", "spin": "none, so any magnetic order is left out", "terminating_element": null, "segregated_element": null, "method": "Periodic cells of alternating semiconductor and contact, each with two interfaces and its own orientation of the contact, which takes the strain. The learned potential PET-MAD chose each cell's endings and arrangement. Our DFT code then relaxed all but the semiconductor's middle in r²SCAN (PAW, 480 eV). A barrier joins r²SCAN's Fermi level to the bulk's HSE06 band edges through the electrostatic potential in that middle, with spin–orbit coupling in the valence edge. It and the interface energy are means of the cell's two interfaces. The interface energy is against the bulk semiconductor and the strained contact, whose strain energy is the learned potential's, at the chemical potentials given, which are in the middle of any range that is left free, and against the pure element for any added atoms. That with no reservoir has each cell at the potentials that favour it least, of those that the two crystals allow. A relaxation has settled once its forces are under 0.12 eV/Å and the next step promises under 0.03 eV, or once they are under 0.35 eV/Å and two steps have gained under 0.03 eV.", "check_against_measurements": {"summary": "This method failed its comparison with measurements on such contacts. Against published barriers of 12 compound contacts on Si and Ge, half of them sputtered nitrides and most with one reading, it was 0.30 eV off (root mean square). The difference between two contacts was 0.36 eV off, which is worse than the 0.26 eV of predicting none, and had the right sign in only 7 of 18 pairs that differ by 0.2 eV or more. Three of the nitrides, including the worst miss, had an amorphous layer at the interface, which the calculation lacks, but it fails without them too. SiGe and interface energies are unchecked. So these values are this method's, and aren't known to be a real contact's.", "properties": {}}, "known_limit": "In the comparison with measurements, six of the seven contacts on Ge whose electron barriers were calculated under 0.35 eV measure 0.49 to 0.60 eV. So a low calculated electron barrier on Ge, or a high one for holes, is probably not a real contact's.", "notes": ["every interface is clean and at 0 K; the search lets the outer 3 to 4 Å of each crystal mix, which for a reactive metal can take up most or all of the contact, as that may be only 11 Å thick", "the search is short and can miss the lowest arrangement, and the barriers have no image lowering or band bending", "the k-mesh is shifted to leave out the zone's centre, so states at a band's very edge aren't sampled; a negative barrier means that the Fermi level lies in the band, and its size is rough", "VASP supplied the band edges' small steps from the k-mesh to the true extrema, and the spin–orbit shift"], "caution": "Some of these results are doubtful; see the notes after them.", "electron_barrier_eV": 0.5, "hole_barrier_eV": 0.16, "hse06_band_gap_eV": 0.65, "interface_energy_J_per_m2": 0.32, "interface_energy_with_no_reservoir_J_per_m2": 0.55, "values_are": "means over the cells", "cells_without_a_result": 0, "barrier_standard_error_eV": 0.14, "barrier_standard_error_is": "from the 0.14 eV by which such a contact's cells usually scatter", "chemical_potentials_against_the_elements_eV": {"Ge": 0.0, "La": -0.94, "Zn": -0.23}, "cells": [{"contact_face": "(001)", "contact_strains_percent": [3.9, -2.4], "area_angstrom2": 97.6, "formula": "Ge112La16Zn52", "electron_barrier_eV": 0.5, "hole_barrier_eV": 0.16, "interface_energy_J_per_m2": 0.32, "k_mesh": [4, 4, 1], "largest_force_eV_per_angstrom": 0.063, "relaxation_settled": true, "thickest_mixed_layer_angstrom": 3.0, "contact_atoms": 68, "contact_atoms_over_3.6_angstrom_from_the_semiconductors": 42, "structure_from_the_learned_potential": {"lattice_angstrom": [[-2.007, 10.427, 0.0], [-8.027, -6.951, 0.0], [2.073, 2.815, 39.931]], "species": ["La", "Zn", "Zn", "Zn", "Zn", "La", "Zn", "Zn", "La", "Zn", "Zn", "Zn", "Zn", "Zn", "Zn", "Zn", "Ge", "Zn", "La", "La", "Zn", "Zn", "La", "Zn", "Ge", "Ge", "Ge", "Ge", "Ge", "Ge", "Ge", "La", "Ge", "Ge", "Ge", "Ge", "Ge", "Ge", "Ge", "Ge", "Ge", "Ge", "Ge", "Ge", "Ge", "Ge", "Ge", "Ge", "Ge", "Ge", "Ge", "Ge", "Ge", "Ge", "Ge", "Ge", "Ge", "Ge", "Ge", "Ge", "Ge", "Ge", "Ge", "Ge", "Ge", "Ge", "Ge", "Ge", "Ge", "Ge", "Ge", "Ge", "Ge", "Ge", "Ge", "Ge", "Ge", "Ge", "Ge", "Ge", "Ge", "Ge", "Ge", "Ge", "Ge", "Ge", "Ge", "Ge", "Ge", "Ge", "Ge", "Ge", "Ge", "Ge", "Ge", "Ge", "Ge", "Ge", "Ge", "Ge", "Ge", "Ge", "Ge", "Ge", "Ge", "Ge", "Ge", "Ge", "Ge", "Ge", "Ge", "Ge", "Ge", "Ge", "Ge", "Ge", "Ge", "Ge", "Ge", "Ge", "Ge", "Ge", "Ge", "Ge", "Ge", "Ge", "Ge", "Ge", "Ge", "Ge", "Ge", "Ge", "Ge", "Ge", "Ge", "Zn", "Zn", "La", "La", "La", "Ge", "Zn", "Zn", "Zn", "Zn", "Zn", "Zn", "Zn", "Zn", "Zn", "La", "La", "Zn", "Zn", "La", "Zn", "Zn", "Zn", "Zn", "Zn", "Zn", "Zn", "Zn", "Zn", "Zn", "Zn", "Zn", "Zn", "La", "La", "La", "Zn", "Zn", "Zn", "Zn", "Zn", "Zn", "Zn", "Zn", "Zn"], "cartesian_positions_angstrom": [[-3.874, -1.663, -16.907], [-5.018, 5.432, -16.829], [-7.156, -4.553, -16.828], [-7.077, -0.238, -16.816], [-3.088, 7.096, -16.839], [-1.9, 4.094, -16.81], [-5.114, 1.302, -16.778], [-1.077, 0.821, -16.784], [-7.858, 2.98, -16.7], [-6.941, -2.395, -15.552], [-2.752, 9.166, -15.403], [-7.076, 5.848, -15.391], [-4.846, 3.37, -15.348], [-9.066, 0.159, -15.321], [-3.082, 1.282, -15.291], [-2.862, -0.97, -14.138], [-4.942, -2.358, -14.035], [-8.886, -1.998, -14.044], [-4.035, 6.323, -13.878], [-7.945, -5.179, -13.763], [-8.83, 2.29, -13.74], [-2.845, 3.33, -13.73], [-6.026, 0.55, -13.661], [-6.683, 3.68, -13.623], [-6.892, 5.956, -12.664], [-2.748, 1.039, -12.587], [-9.152, 0.128, -12.499], [-3.116, 9.452, -12.287], [-8.453, -2.769, -11.737], [-5.416, 3.206, -11.216], [-2.932, 4.125, -11.082], [-3.983, -2.097, -11.031], [-3.306, 6.635, -11.03], [-9.03, 3.383, -11.032], [-6.729, -4.467, -10.99], [-7.306, -0.66, -10.98], [-4.635, 0.85, -10.95], [-2.128, 3.52, -8.708], [-6.037, 3.494, -8.727], [-9.986, 3.457, -8.7], [-6.108, -3.568, -8.681], [-7.962, -0.041, -8.658], [-3.904, 6.949, -8.626], [-4.041, 0.131, -8.604], [-4.023, -2.306, -7.862], [-1.967, 1.196, -7.839], [-8.083, -2.341, -7.804], [-1.934, 8.124, -7.793], [-4.078, 4.642, -7.75], [-8.024, 4.594, -7.756], [-6.054, 1.217, -7.75], [-8.027, -2.317, -5.325], [-2.007, 8.11, -5.325], [-6.02, 1.158, -5.325], [-8.027, 4.634, -5.325], [-2.007, 1.158, -5.325], [-4.013, 4.634, -5.325], [-4.013, -2.317, -5.325], [-6.02, -1.158, -4.506], [-8.027, 2.317, -4.506], [-4.013, 2.317, -4.506], [-6.02, 5.793, -4.506], [-8.027, -4.634, -4.506], [-2.007, 5.793, -4.506], [-2.007, -1.158, -4.506], [-6.02, -1.158, -2.048], [-8.027, 2.317, -2.048], [-4.013, 2.317, -2.048], [-6.02, 5.793, -2.048], [-8.027, -4.634, -2.048], [-2.007, 5.793, -2.048], [-2.007, -1.158, -2.048], [-4.013, 0.0, -1.229], [-6.02, 3.476, -1.229], [-2.007, 3.476, -1.229], [-4.013, 6.951, -1.229], [-6.02, -3.476, -1.229], [-8.027, 0.0, -1.229], [-2.007, 10.427, -1.229], [-4.013, 0.0, 1.229], [-6.02, 3.476, 1.229], [-2.007, 3.476, 1.229], [-4.013, 6.951, 1.229], [-6.02, -3.476, 1.229], [-8.027, 0.0, 1.229], [0.0, 0.0, 1.229], [-2.007, 1.158, 2.048], [-4.013, 4.634, 2.048], [-8.027, -2.317, 2.048], [-2.007, 8.11, 2.048], [-4.013, -2.317, 2.048], [-6.02, 1.158, 2.048], [-8.027, 4.634, 2.048], [-2.007, 1.158, 4.506], [-4.013, 4.634, 4.506], [-8.027, -2.317, 4.506], [-2.007, 8.11, 4.506], [-4.013, -2.317, 4.506], [-6.02, 1.158, 4.506], [-8.027, 4.634, 4.506], [-8.027, -4.634, 5.325], [-2.007, 5.793, 5.325], [-6.02, -1.158, 5.325], [-8.027, 2.317, 5.325], [-2.007, -1.158, 5.325], [-4.013, 2.317, 5.325], [-6.02, 5.793, 5.325], [-2.01, 5.754, 7.774], [-8.023, 2.337, 7.783], [-5.977, -1.164, 7.781], [-6.055, 5.772, 7.787], [-2.015, -1.116, 7.785], [-4.02, 2.303, 7.808], [-8.05, -4.626, 7.82], [-4.029, 6.966, 8.47], [-8.008, -0.008, 8.479], [-6.039, -3.468, 8.654], [-6.015, 3.463, 8.658], [-10.029, 3.477, 8.664], [-2.039, 3.456, 8.704], [-4.009, 0.006, 8.714], [-8.003, -0.038, 10.881], [-4.017, 7.013, 10.876], [-6.03, -3.445, 11.133], [-6.049, 3.534, 11.134], [-10.016, 3.415, 11.156], [-2.055, 3.509, 11.217], [-3.998, -0.02, 11.242], [-1.975, 7.883, 11.883], [-6.096, 1.156, 11.941], [-4.084, 4.851, 11.941], [-8.094, -2.228, 12.028], [-3.9, -2.388, 12.079], [-8.049, 4.674, 12.075], [-1.958, 1.144, 12.146], [-8.853, -0.672, 14.062], [-5.003, 6.313, 14.106], [-4.153, 3.022, 14.229], [-6.006, -2.506, 14.294], [-9.68, 2.569, 14.296], [-6.736, 0.855, 14.341], [-7.079, 4.821, 14.359], [-2.659, 0.186, 14.447], [-0.921, 2.132, 14.487], [-2.888, 6.264, 15.634], [-2.872, -1.975, 15.667], [-1.064, 4.269, 15.728], [-4.741, 0.304, 15.835], [-6.924, 2.905, 15.928], [-6.924, -5.287, 15.995], [-7.826, -0.015, 17.125], [-5.842, 5.725, 17.131], [-3.112, 4.157, 17.149], [-4.97, -1.749, 17.228], [-1.858, 1.141, 17.286], [-2.873, 8.302, 17.186], [-7.031, -3.177, 17.278], [-9.042, 2.997, 17.34], [-4.895, 2.427, 17.319], [-4.807, 0.327, 18.687], [-2.815, 6.216, 18.649], [-6.801, -5.334, 18.729], [-2.92, -1.767, 18.687], [-1.052, 4.123, 18.68], [-6.959, 2.932, 18.729], [-2.756, 0.324, 20.163], [-8.76, -0.781, 20.133], [-6.706, 5.024, 20.169], [-5.981, -2.457, 20.188], [-3.953, 3.342, 20.196], [-1.975, 9.117, 20.192], [-0.819, 2.044, 20.153], [-6.82, 0.824, 20.142], [-4.805, 6.622, 20.196], [-4.823, 0.41, 21.676], [-2.785, 6.167, 21.658], [-6.786, -5.384, 21.617], [-3.001, -1.723, 21.638], [-0.992, 4.113, 21.616], [-7.0, 2.928, 21.572]]}, "structure_relaxed_in_r2scan": {"lattice_angstrom": [[-2.007, 10.427, 0.0], [-8.027, -6.951, 0.0], [2.082, 2.816, 40.071]], "species": ["La", "Zn", "Zn", "Zn", "Zn", "La", "Zn", "Zn", "La", "Zn", "Zn", "Zn", "Zn", "Zn", "Zn", "Zn", "Ge", "Zn", "La", "La", "Zn", "Zn", "La", "Zn", "Ge", "Ge", "Ge", "Ge", "Ge", "Ge", "Ge", "La", "Ge", "Ge", "Ge", "Ge", "Ge", "Ge", "Ge", "Ge", "Ge", "Ge", "Ge", "Ge", "Ge", "Ge", "Ge", "Ge", "Ge", "Ge", "Ge", "Ge", "Ge", "Ge", "Ge", "Ge", "Ge", "Ge", "Ge", "Ge", "Ge", "Ge", "Ge", "Ge", "Ge", "Ge", "Ge", "Ge", "Ge", "Ge", "Ge", "Ge", "Ge", "Ge", "Ge", "Ge", "Ge", "Ge", "Ge", "Ge", "Ge", "Ge", "Ge", "Ge", "Ge", "Ge", "Ge", "Ge", "Ge", "Ge", "Ge", "Ge", "Ge", "Ge", "Ge", "Ge", "Ge", "Ge", "Ge", "Ge", "Ge", "Ge", "Ge", "Ge", "Ge", "Ge", "Ge", "Ge", "Ge", "Ge", "Ge", "Ge", "Ge", "Ge", "Ge", "Ge", "Ge", "Ge", "Ge", "Ge", "Ge", "Ge", "Ge", "Ge", "Ge", "Ge", "Ge", "Ge", "Ge", "Ge", "Ge", "Ge", "Ge", "Ge", "Ge", "Zn", "Zn", "La", "La", "La", "Ge", "Zn", "Zn", "Zn", "Zn", "Zn", "Zn", "Zn", "Zn", "Zn", "La", "La", "Zn", "Zn", "La", "Zn", "Zn", "Zn", "Zn", "Zn", "Zn", "Zn", "Zn", "Zn", "Zn", "Zn", "Zn", "Zn", "La", "La", "La", "Zn", "Zn", "Zn", "Zn", "Zn", "Zn", "Zn", "Zn", "Zn"], "cartesian_positions_angstrom": [[-3.88, -1.697, -16.939], [-4.996, 5.475, -16.857], [-7.107, -4.519, -16.857], [-7.036, -0.215, -16.847], [-3.046, 7.162, -16.89], [-1.919, 4.056, -16.803], [-5.093, 1.337, -16.814], [-1.011, 0.841, -16.807], [-7.9, 2.98, -16.735], [-6.993, -2.367, -15.536], [-2.809, 9.186, -15.355], [-7.052, 5.856, -15.4], [-4.888, 3.382, -15.36], [-9.05, 0.142, -15.323], [-3.076, 1.257, -15.302], [-2.94, -0.953, -14.112], [-4.984, -2.367, -14.031], [-8.961, -1.997, -13.994], [-4.052, 6.349, -13.915], [-7.914, -5.131, -13.731], [-8.873, 2.281, -13.724], [-2.904, 3.33, -13.758], [-6.027, 0.536, -13.643], [-6.706, 3.698, -13.635], [-6.853, 5.967, -12.637], [-2.717, 1.068, -12.573], [-9.189, 0.124, -12.461], [-3.129, 9.505, -12.299], [-8.401, -2.704, -11.699], [-5.402, 3.234, -11.19], [-2.897, 4.056, -11.052], [-3.924, -2.083, -11.049], [-3.376, 6.512, -11.045], [-9.02, 3.352, -11.024], [-6.675, -4.436, -10.963], [-7.34, -0.609, -10.921], [-4.607, 0.865, -10.942], [-2.119, 3.504, -8.68], [-6.04, 3.478, -8.707], [-10.001, 3.458, -8.695], [-6.11, -3.575, -8.646], [-7.977, -0.028, -8.61], [-3.904, 6.926, -8.63], [-4.056, 0.123, -8.595], [-4.019, -2.321, -7.866], [-1.974, 1.176, -7.836], [-8.087, -2.338, -7.8], [-1.952, 8.13, -7.787], [-4.078, 4.626, -7.748], [-8.025, 4.578, -7.754], [-6.057, 1.212, -7.737], [-8.027, -2.317, -5.325], [-2.007, 8.11, -5.325], [-6.02, 1.158, -5.325], [-8.027, 4.634, -5.325], [-2.007, 1.158, -5.325], [-4.013, 4.634, -5.325], [-4.013, -2.317, -5.325], [-6.02, -1.158, -4.506], [-8.027, 2.317, -4.506], [-4.013, 2.317, -4.506], [-6.02, 5.793, -4.506], [-8.027, -4.634, -4.506], [-2.007, 5.793, -4.506], [-2.007, -1.158, -4.506], [-6.02, -1.158, -2.048], [-8.027, 2.317, -2.048], [-4.013, 2.317, -2.048], [-6.02, 5.793, -2.048], [-8.027, -4.634, -2.048], [-2.007, 5.793, -2.048], [-2.007, -1.158, -2.048], [-4.013, 0.0, -1.229], [-6.02, 3.476, -1.229], [-2.007, 3.476, -1.229], [-4.013, 6.951, -1.229], [-6.02, -3.476, -1.229], [-8.027, 0.0, -1.229], [-2.007, 10.427, -1.229], [-4.013, 0.0, 1.229], [-6.02, 3.476, 1.229], [-2.007, 3.476, 1.229], [-4.013, 6.951, 1.229], [-6.02, -3.476, 1.229], [-8.027, 0.0, 1.229], [0.0, 0.0, 1.229], [-2.007, 1.158, 2.048], [-4.013, 4.634, 2.048], [-8.027, -2.317, 2.048], [-2.007, 8.11, 2.048], [-4.013, -2.317, 2.048], [-6.02, 1.158, 2.048], [-8.027, 4.634, 2.048], [-2.007, 1.158, 4.506], [-4.013, 4.634, 4.506], [-8.027, -2.317, 4.506], [-2.007, 8.11, 4.506], [-4.013, -2.317, 4.506], [-6.02, 1.158, 4.506], [-8.027, 4.634, 4.506], [-8.027, -4.634, 5.325], [-2.007, 5.793, 5.325], [-6.02, -1.158, 5.325], [-8.027, 2.317, 5.325], [-2.007, -1.158, 5.325], [-4.013, 2.317, 5.325], [-6.02, 5.793, 5.325], [-2.01, 5.765, 7.764], [-8.023, 2.338, 7.775], [-5.99, -1.162, 7.768], [-6.05, 5.781, 7.784], [-2.019, -1.119, 7.777], [-4.015, 2.302, 7.799], [-8.047, -4.632, 7.822], [-4.022, 6.969, 8.451], [-8.009, -0.002, 8.459], [-6.037, -3.462, 8.631], [-6.007, 3.462, 8.624], [-10.028, 3.465, 8.644], [-2.033, 3.463, 8.669], [-4.019, -0.0, 8.678], [-8.01, -0.033, 10.854], [-4.01, 7.021, 10.846], [-6.03, -3.45, 11.103], [-6.044, 3.536, 11.097], [-10.022, 3.423, 11.128], [-2.056, 3.512, 11.165], [-4.012, -0.022, 11.19], [-1.976, 7.862, 11.872], [-6.103, 1.149, 11.915], [-4.077, 4.872, 11.917], [-8.102, -2.227, 11.985], [-3.875, -2.383, 12.041], [-8.03, 4.665, 12.043], [-1.983, 1.145, 12.093], [-8.866, -0.699, 14.054], [-5.018, 6.344, 14.083], [-4.185, 3.048, 14.188], [-5.984, -2.476, 14.215], [-9.634, 2.611, 14.241], [-6.746, 0.821, 14.323], [-7.08, 4.84, 14.353], [-2.659, 0.198, 14.438], [-0.984, 2.096, 14.504], [-2.902, 6.275, 15.636], [-2.826, -1.94, 15.71], [-1.07, 4.229, 15.771], [-4.75, 0.328, 15.815], [-6.924, 2.87, 15.892], [-6.944, -5.25, 15.978], [-7.844, -0.01, 17.129], [-5.88, 5.707, 17.12], [-3.106, 4.208, 17.199], [-4.928, -1.704, 17.238], [-1.87, 1.122, 17.308], [-2.812, 8.323, 17.192], [-6.963, -3.151, 17.255], [-8.988, 3.042, 17.332], [-4.899, 2.479, 17.301], [-4.821, 0.39, 18.706], [-2.822, 6.247, 18.699], [-6.827, -5.309, 18.757], [-2.888, -1.8, 18.674], [-0.995, 4.111, 18.653], [-6.946, 2.879, 18.751], [-2.798, 0.269, 20.202], [-8.802, -0.833, 20.206], [-6.734, 4.955, 20.209], [-5.949, -2.443, 20.23], [-3.937, 3.328, 20.252], [-1.968, 9.122, 20.261], [-0.85, 2.045, 20.209], [-6.852, 0.767, 20.198], [-4.832, 6.586, 20.23], [-4.838, 0.426, 21.769], [-2.812, 6.199, 21.749], [-6.794, -5.352, 21.646], [-2.966, -1.766, 21.724], [-0.96, 4.101, 21.744], [-6.964, 2.874, 21.659]]}}], "notes_on_the_results": {"notes": ["in its cell the two crystals have mixed, so the interface isn't abrupt: the barrier there is that of the mixed layer found, and not of the contact's own crystal and face, and the interface energy includes the heat of that reaction, as far as this thin cell and short search let it go", "the search could add or remove atoms at the chemical potentials given, as if from a reservoir, and the interface energy includes what that gained; had the two crystals been their only source, with pure elements left over, the same cells would give 0.55 J/m², or less if those elements reacted in turn"]}, "run_times": ["structure search with the learned potential PET-MAD (180 atoms): 703 s on 16 vCPUs (Intel Xeon).", "r²SCAN relaxation in our DFT code (180 atoms): 290 s on 60 vCPUs (AMD EPYC).", "r²SCAN single point in our DFT code (180 atoms): 1,020 s on 60 vCPUs (AMD EPYC)."]}